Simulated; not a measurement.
{"subject": "A step of wet etching: the Cd–S bond of Cd(OH)(H₂O)₂–SH, attacked in water by Br₂, as an oxidant, with 3 further water molecules", "context": "The cluster is a free molecule that stands for one site of CdS, with no lattice to hold it. A metal starts with at most four neighbours here, fewer than it has in many solids, and so may react far more easily than its film. Its levels include its uptake of water, which is taken to be fast, so they aren't like for like with a nonmetal's. It can take up only the case's own few waters, which it shares with any second metal, so it may still have too few. The etchant is met in bromine water, and HBr with an oxidant. Clusters and etchants are crossed systematically, so this needn't be a workable etch, and one step's rate isn't a film's etch rate.", "cluster_smiles": "[OH][Cd:1](<-[OH2])(<-[OH2])[SH:2]", "etchant_smiles": "[Br:3][Br:4]", "numbered_atoms": "1 is the centre, 2 leaves it, and 3 or an atom like it attacks, and parts from 4. Protons on N, O, S and halogens are free to move, so the names are of the starting forms.", "total_charge": 0, "method": {"search": "A learned potential (OrbMol-v2), with a correction for the solvent that we fitted to DFT, searched at random for the complexes, intermediates and saddles, with protons passing directly or by way of the other molecules. It kept only paths on which the named etchant breaks the named bond, though a water may bind the centre too, and which leave the cluster's other bonds whole. So an attack by another of the molecules, on another bond or on a capping group may be faster. Most of that search ran on a quicker network that we taught to copy the potential, which then refined the lowest. A second search tried more of the waters on each metal, and other ways of sharing them and their protons, at the minima and saddles of the likelier paths, and a third did so again at those that then seemed to decide the barrier. DFT converged those that seemed clearly lower, and ωB97M-V chose among them. B3LYP-D4 binds each of a metal's ligands about 10 kJ/mol more weakly than ωB97M-V. That, and its liking for H₃O⁺, were then allowed for in choosing those forms, the paths and the side wells. All structures are closed shells, so no path by way of radicals, or of the solid's own electrons and holes, was searched.", "structures_and_vibrations": "B3LYP-D4 in PySCF, in a C-PCM continuum of water with SMD's radii (but at least 2 Å for metals), then converged the lowest candidates, followed each saddle downhill to both its ends by relaxations in short steps, and gave the vibrations, by differences of its forces. Its basis is def2-SVP on H to F, and def2-TZVP on heavier atoms without the main groups' f functions, with diffuse functions on N, chalcogens and halogens. Every structure, vibration and energy here is from DFT or beyond. ", "energies": "Final energies are single points by PySCF, in the def2-TZVPD basis with density fitting, in SMD's continuum of water at 25 °C, with SMD18's radii for Br and I and at least 2 Å for each metal. Elements past Kr have def2's scalar-relativistic core potentials, and there is no other relativity, no spin–orbit coupling and no counterpoise correction. The second continuum is C-PCM, with 1.2 times the van der Waals radii (1.32 Å for H, and at least 2.4 Å for metals) and no surface tensions. The values in a vacuum are on the same structures. There most ions with two or more negative charges don't bind their last electrons, which only the basis holds in. CCSD(T) is a composite estimate of its basis limit in a vacuum, with ωB97M-V's solvation energy added: Hartree–Fock in quadruple zeta, MP2's correlation extrapolated from triple and quadruple zeta (both by PySCF), and Psi4's DLPNO-CCSD(T) less its local MP2 in triple zeta, with its normal cut-offs, but for a tight one on pairs and looser ones on triples. The bases are jun-cc-pV(n+d)Z for H, B to F and Al to Cl, cc-pwCVnZ for the d block, and aug-cc-pwCVnZ less its highest diffuse shell for the heavier p block, with core potentials from Cu on. The d block's outer cores and the heavier p block's d shells are correlated, and other cores are frozen. On 14 small reactions of ours, the local approximation was 0.014 eV (0.6% of their mean size) from canonical CCSD(T) on average, and at most 0.04 eV (3%), and bound every complex a little too weakly.", "charges_and_bond_orders": "Charges, Wiberg's bond orders (both in intrinsic atomic orbitals) and frontier levels are ωB97M-V's in SMD. Atoms are numbered by their lines in that point's own structure, and angles are in degrees.", "free_energies": "A free energy adds to each method's energy the zero-point and thermal terms of a rigid rotor and harmonic oscillator, with Grimme's free-rotor entropy for soft modes, at 1 mol/L. Each state is the lowest arrangement that was found for it, with no symmetry number or entropy of conformers, so values are for one bond. Changes of conformer and of hydrogen bonds, the moves of protons away from an intermediate's centre or within the reactants' and products' complexes, and a metal's uptake of water are all taken to be fast.", "barriers_and_rates": "The barrier is the largest rise in free energy along the path, from the separate reactants, their complex, or any intermediate that is reached before that rise's top. B3LYP-D4, with estimated thermal terms, judges which minima off the path are so reached. But where such a minimum seemed deep enough to raise the barrier, and its way in lay within about 30 kJ/mol of that top, ωB97M-V at 25 °C settles it for all methods. Every method's barrier is along the path that is lowest by ωB97M-V, which needn't be its own lowest. Rates are Eyring's, with no tunnelling or recrossing. The continuum is that of pure water at 25 °C at every temperature, which is a rough stand-in for a hot or concentrated bath, and its own entropy is counted in the energy. Bringing molecules together costs a gas's entropy here, so a barrier from the separate reactants probably grows too fast with temperature, by roughly 15 kJ/mol in 100 K, and these rates give no reliable activation energy."}, "known_errors": "These calculations missed their check against measurements, in every method. On 31 measured rates of molecules in water, ωB97M-V's barriers are 13 kJ/mol (17%) off on average, which is over a hundredfold in rate. It orders 49 of 53 clearly different pairs of molecules' rates rightly, but its differences are about as far off as the measured ones are large. Against 19 etch rates of Si, Ge and their compounds, each taken as one site's barrier, it's 27 kJ/mol (30%) off, and orders only 16 of 21 clear pairs rightly, so it doesn't predict selectivities. Its 22 activation energies are 30 kJ/mol (51%) too low on average. No molecule tested an oxidation, fluoride's attack on Si, or any bond of Si or Ge but Si–O, and nothing tested HfO₂, ZrO₂, a low-k film or any III–V compound but AlN. For metals, ωB97M-V's barriers are 15 kJ/mol (29%) too low on average for eight exchanges on dissolved Al and Ga. Against nine etch rates of metals' oxides they are 44 (54%) too low, and order only 8 of 14 clear pairs rightly. The products' complex is the lowest oxidised form that was found, which may lie further steps beyond the last saddle. In our own tests, three new searches in place of the one, with an earlier and less thorough way of following them up, moved 102 barriers by 4 kJ/mol (6%) on average, 13 of them by over 10, and by at most 26. Converging and vibrating the structures again in a triple-zeta basis on every atom moved 21 smaller cases' barriers by 1.2 kJ/mol (1.4%) on average, and by at most 4. The forces leave out the grid's response. Adding it, on a finer grid, moved 34 structures' free energies by 0.3 kJ/mol on average (0.4% of a typical barrier), and by at most 3.", "separate_reactants": {"about": "The zero of every level is the cluster alone at 1 mol/L, and the etchant together with its waters at 1 mol/L, each in the continuum. Its metal has taken up no more water there, so the other levels include any that it then binds.", "cluster": {"centre": "Cd2", "centre's_charge": 1.44, "centre's_neighbours": [{"atoms": "Cd2–S5", "group": "SH, which leaves", "length_ang": 2.434, "bond_order": 0.43, "charge": -0.8, "hydrogen_bonds_accepted": 0}, {"atoms": "Cd2–O1", "group": "OH", "length_ang": 2.106, "bond_order": 0.26, "charge": -1.19, "hydrogen_bonds_accepted": 0, "angle_from_the_leaving_atom": 153}, {"atoms": "Cd2–O3", "group": "OH₂", "length_ang": 2.428, "bond_order": 0.06, "charge": -0.82, "hydrogen_bonds_accepted": 0, "angle_from_the_leaving_atom": 102}, {"atoms": "Cd2–O4", "group": "OH₂", "length_ang": 2.427, "bond_order": 0.06, "charge": -0.82, "hydrogen_bonds_accepted": 0, "angle_from_the_leaving_atom": 107}], "highest_filled_eV": -8.854, "lowest_empty_eV": 0.492, "imaginary_modes_counted_as_real_per_cm": ["48i", "17i"]}, "etchant_with_its_waters": {"molecules": "Br₂ + 3 H₂O", "highest_filled_eV": -10.141}}, "mechanism": "oxidation in several steps", "lowest_path_found": [{"point": "the reactants' complex", "molecules": "CdH₆SO₃ + Br₂ + 3 H₂O", "free_energy_at_25_C_kJ_per_mol": {"ωB97M-V": 8.4, "PBE0-D3(BJ)": -2.6, "r²SCAN-D4": -6.2, "LC-ωPBE-D3(BJ)": 6.4, "ωB97M-V in C-PCM": -6.3}, "energy_without_thermal_terms_by_ωB97M-V_kJ_per_mol": -75.4, "centre": "Cd2", "centre's_charge": 1.45, "centre's_neighbours": [{"atoms": "Cd2–S5", "group": "SH, which leaves", "length_ang": 2.457, "bond_order": 0.42, "charge": -0.74, "hydrogen_bonds_accepted": 1}, {"atoms": "Cd2–O1", "group": "OH₂", "length_ang": 2.383, "bond_order": 0.08, "charge": -0.85, "hydrogen_bonds_accepted": 0, "angle_from_the_leaving_atom": 106}, {"atoms": "Cd2–O3", "group": "OH", "length_ang": 2.153, "bond_order": 0.21, "charge": -1.02, "hydrogen_bonds_accepted": 2, "angle_from_the_leaving_atom": 146}, {"atoms": "Cd2–O4", "group": "OH₂", "length_ang": 2.352, "bond_order": 0.09, "charge": -0.84, "hydrogen_bonds_accepted": 0, "angle_from_the_leaving_atom": 113}]}, {"point": "held point 1", "what": "No lower saddle was found for this part, in which S5–Br6 forms. In its place this is the structure relaxed with S5–Br6 held apart, from which DFT falls to the bonded side when it's let go.", "force_left_on_that_bond_eV_per_ang": 0.1, "free_energy_at_25_C_kJ_per_mol": {"ωB97M-V": 10.4, "PBE0-D3(BJ)": 5.4, "r²SCAN-D4": 6.7, "LC-ωPBE-D3(BJ)": 7.4, "ωB97M-V in C-PCM": -6.7}, "energy_without_thermal_terms_by_ωB97M-V_kJ_per_mol": -71.5, "centre": "Cd2", "centre's_charge": 1.44, "centre's_neighbours": [{"atoms": "Cd2–S5", "group": "SH, which leaves", "length_ang": 2.447, "bond_order": 0.43, "charge": -0.79, "hydrogen_bonds_accepted": 0}, {"atoms": "Cd2–O1", "group": "OH₂", "length_ang": 2.359, "bond_order": 0.08, "charge": -0.84, "hydrogen_bonds_accepted": 0, "angle_from_the_leaving_atom": 108}, {"atoms": "Cd2–O3", "group": "OH", "length_ang": 2.153, "bond_order": 0.21, "charge": -1.02, "hydrogen_bonds_accepted": 2, "angle_from_the_leaving_atom": 142}, {"atoms": "Cd2–O4", "group": "OH₂", "length_ang": 2.398, "bond_order": 0.08, "charge": -0.85, "hydrogen_bonds_accepted": 0, "angle_from_the_leaving_atom": 115}], "other_changing_bonds": [{"atoms": "S5–Br6", "length_ang": 4.247, "bond_order": 0}], "other_imaginary_modes_counted_as_real_per_cm": ["5i"]}, {"point": "intermediate 1", "what": "an intermediate with the bond whole, and no new group other than water on the metal", "molecules": "CdH₁₀SO₅Br₂ + H₂O", "free_energy_at_25_C_kJ_per_mol": {"ωB97M-V": -36.1, "PBE0-D3(BJ)": -44.6, "r²SCAN-D4": -62.5, "LC-ωPBE-D3(BJ)": -30.3, "ωB97M-V in C-PCM": -50.1}, "energy_without_thermal_terms_by_ωB97M-V_kJ_per_mol": -111.2, "centre": "Cd2", "centre's_charge": 1.54, "centre's_neighbours": [{"atoms": "Cd2–S5", "group": "SH(Br), which leaves", "length_ang": 2.767, "bond_order": 0.15, "charge": -0.23, "hydrogen_bonds_accepted": 0}, {"atoms": "Cd2–O1", "group": "OH₂", "length_ang": 2.38, "bond_order": 0.09, "charge": -0.8, "hydrogen_bonds_accepted": 0, "angle_from_the_leaving_atom": 86}, {"atoms": "Cd2–O3", "group": "OH₂", "length_ang": 2.391, "bond_order": 0.09, "charge": -0.83, "hydrogen_bonds_accepted": 0, "angle_from_the_leaving_atom": 97}, {"atoms": "Cd2–O8", "group": "OH₂", "length_ang": 2.419, "bond_order": 0.08, "charge": -0.81, "hydrogen_bonds_accepted": 0, "angle_from_the_leaving_atom": 167}, {"atoms": "Cd2–O9", "group": "OH", "length_ang": 2.177, "bond_order": 0.22, "charge": -1.1, "hydrogen_bonds_accepted": 1, "angle_from_the_leaving_atom": 102}, {"atoms": "Cd2–O10", "group": "OH₂", "length_ang": 2.406, "bond_order": 0.09, "charge": -0.8, "hydrogen_bonds_accepted": 0, "angle_from_the_leaving_atom": 89}], "imaginary_modes_counted_as_real_per_cm": ["70i"]}, {"point": "saddle 1", "what": "Between the two ends of its descents, Br6–Br7 breaks, H18 moves from O8 to O4 and H20 moves from S5 to O8.", "unstable_mode_per_cm": "638i", "that_mode_mostly_changes": ["O8–H20", "S5–H20"], "free_energy_at_25_C_kJ_per_mol": {"ωB97M-V": -27.6, "PBE0-D3(BJ)": -46.4, "r²SCAN-D4": -58.8, "LC-ωPBE-D3(BJ)": -29.9, "ωB97M-V in C-PCM": -42.6}, "energy_without_thermal_terms_by_ωB97M-V_kJ_per_mol": -105.8, "centre": "Cd2", "centre's_charge": 1.53, "centre's_neighbours": [{"atoms": "Cd2–S5", "group": "SH(Br), which leaves", "length_ang": 2.641, "bond_order": 0.21, "charge": -0.36, "hydrogen_bonds_accepted": 0}, {"atoms": "Cd2–O1", "group": "OH₂", "length_ang": 2.354, "bond_order": 0.1, "charge": -0.83, "hydrogen_bonds_accepted": 0, "angle_from_the_leaving_atom": 115}, {"atoms": "Cd2–O3", "group": "OH₂", "length_ang": 2.338, "bond_order": 0.1, "charge": -0.81, "hydrogen_bonds_accepted": 0, "angle_from_the_leaving_atom": 118}, {"atoms": "Cd2–O4", "group": "OH", "length_ang": 2.198, "bond_order": 0.2, "charge": -1.06, "hydrogen_bonds_accepted": 1, "angle_from_the_leaving_atom": 96}, {"atoms": "Cd2–O9", "group": "OH₂", "length_ang": 2.342, "bond_order": 0.11, "charge": -0.82, "hydrogen_bonds_accepted": 0, "angle_from_the_leaving_atom": 97}], "other_changing_bonds": [{"atoms": "O4–H18", "length_ang": 1.454, "bond_order": 0.25}, {"atoms": "S5–H20", "length_ang": 1.51, "bond_order": 0.67}, {"atoms": "Br6–Br7", "length_ang": 3.038, "bond_order": 0.1}, {"atoms": "O8–H18", "length_ang": 1.059, "bond_order": 0.6}, {"atoms": "O8–H20", "length_ang": 1.41, "bond_order": 0.27}], "other_imaginary_modes_counted_as_real_per_cm": ["25i"]}, {"point": "intermediate 2", "what": "an intermediate with the bond whole, and no new group other than water on the metal, after the oxidant has split", "molecules": "CdH₁₀SO₅Br⁺ + Br⁻ + H₂O", "free_energy_at_25_C_kJ_per_mol": {"ωB97M-V": -156.7, "PBE0-D3(BJ)": -149.2, "r²SCAN-D4": -149.7, "LC-ωPBE-D3(BJ)": -152.3, "ωB97M-V in C-PCM": -174.1}, "energy_without_thermal_terms_by_ωB97M-V_kJ_per_mol": -248.6, "centre": "Cd2", "centre's_charge": 1.51, "centre's_neighbours": [{"atoms": "Cd2–S5", "group": "S(Br), which leaves", "length_ang": 2.559, "bond_order": 0.3, "charge": -0.58, "hydrogen_bonds_accepted": 1}, {"atoms": "Cd2–O1", "group": "OH₂", "length_ang": 2.416, "bond_order": 0.09, "charge": -0.82, "hydrogen_bonds_accepted": 0, "angle_from_the_leaving_atom": 98}, {"atoms": "Cd2–O3", "group": "OH₂", "length_ang": 2.399, "bond_order": 0.09, "charge": -0.81, "hydrogen_bonds_accepted": 0, "angle_from_the_leaving_atom": 99}, {"atoms": "Cd2–O4", "group": "OH₂", "length_ang": 2.377, "bond_order": 0.09, "charge": -0.81, "hydrogen_bonds_accepted": 0, "angle_from_the_leaving_atom": 177}, {"atoms": "Cd2–O8", "group": "OH₂", "length_ang": 2.39, "bond_order": 0.09, "charge": -0.81, "hydrogen_bonds_accepted": 0, "angle_from_the_leaving_atom": 101}, {"atoms": "Cd2–O10", "group": "OH₂", "length_ang": 2.416, "bond_order": 0.08, "charge": -0.82, "hydrogen_bonds_accepted": 0, "angle_from_the_leaving_atom": 94}]}, {"point": "saddle 2", "what": "Between the two ends of its descents, Cd2–Br6 forms.", "unstable_mode_per_cm": "40i", "that_mode_mostly_changes": ["Cd2–Br6"], "free_energy_at_25_C_kJ_per_mol": {"ωB97M-V": -145.0, "PBE0-D3(BJ)": -144.3, "r²SCAN-D4": -145.1, "LC-ωPBE-D3(BJ)": -139.3, "ωB97M-V in C-PCM": -160.9}, "energy_without_thermal_terms_by_ωB97M-V_kJ_per_mol": -239.1, "centre": "Cd2", "centre's_charge": 1.5, "centre's_neighbours": [{"atoms": "Cd2–S5", "group": "S(Br), which leaves", "length_ang": 2.499, "bond_order": 0.33, "charge": -0.54, "hydrogen_bonds_accepted": 1}, {"atoms": "Cd2–O1", "group": "OH₂", "length_ang": 2.367, "bond_order": 0.09, "charge": -0.82, "hydrogen_bonds_accepted": 0, "angle_from_the_leaving_atom": 108}, {"atoms": "Cd2–O4", "group": "OH₂", "length_ang": 2.367, "bond_order": 0.1, "charge": -0.83, "hydrogen_bonds_accepted": 0, "angle_from_the_leaving_atom": 117}, {"atoms": "Cd2–Br6", "group": "Br", "length_ang": 3.189, "bond_order": 0.05, "charge": -0.82, "hydrogen_bonds_accepted": 2, "angle_from_the_leaving_atom": 68}, {"atoms": "Cd2–O9", "group": "OH₂", "length_ang": 2.391, "bond_order": 0.09, "charge": -0.8, "hydrogen_bonds_accepted": 0, "angle_from_the_leaving_atom": 106}, {"atoms": "Cd2–O10", "group": "OH₂", "length_ang": 2.356, "bond_order": 0.1, "charge": -0.81, "hydrogen_bonds_accepted": 0, "angle_from_the_leaving_atom": 126}], "other_imaginary_modes_counted_as_real_per_cm": ["27i"]}, {"point": "intermediate 3", "what": "an intermediate with the bond whole, and a new group other than water on the metal, after the oxidant has split", "molecules": "CdH₆SO₃Br₂ + 3 H₂O", "free_energy_at_25_C_kJ_per_mol": {"ωB97M-V": -171.3, "PBE0-D3(BJ)": -173.3, "r²SCAN-D4": -167.2, "LC-ωPBE-D3(BJ)": -169.2, "ωB97M-V in C-PCM": -187.3}, "energy_without_thermal_terms_by_ωB97M-V_kJ_per_mol": -272.4, "centre": "Cd2", "centre's_charge": 1.44, "centre's_neighbours": [{"atoms": "Cd2–S5", "group": "S(Br), which leaves", "length_ang": 2.546, "bond_order": 0.28, "charge": -0.57, "hydrogen_bonds_accepted": 1}, {"atoms": "Cd2–O1", "group": "OH₂", "length_ang": 2.434, "bond_order": 0.08, "charge": -0.83, "hydrogen_bonds_accepted": 0, "angle_from_the_leaving_atom": 98}, {"atoms": "Cd2–O4", "group": "OH₂", "length_ang": 2.348, "bond_order": 0.1, "charge": -0.84, "hydrogen_bonds_accepted": 0, "angle_from_the_leaving_atom": 119}, {"atoms": "Cd2–Br7", "group": "Br", "length_ang": 2.6, "bond_order": 0.29, "charge": -0.8, "hydrogen_bonds_accepted": 0, "angle_from_the_leaving_atom": 130}, {"atoms": "Cd2–O9", "group": "OH₂", "length_ang": 2.482, "bond_order": 0.06, "charge": -0.83, "hydrogen_bonds_accepted": 0, "angle_from_the_leaving_atom": 84}]}, {"point": "saddle 3", "what": "Between the two ends of its descents, Cd2–O8 forms and Cd2–S5 breaks.", "unstable_mode_per_cm": "60i", "that_mode_mostly_changes": ["Cd2–S5"], "free_energy_at_25_C_kJ_per_mol": {"ωB97M-V": -134.1, "PBE0-D3(BJ)": -123.8, "r²SCAN-D4": -125.7, "LC-ωPBE-D3(BJ)": -126.8, "ωB97M-V in C-PCM": -151.6}, "energy_without_thermal_terms_by_ωB97M-V_kJ_per_mol": -223.2, "centre": "Cd2", "centre's_charge": 1.5, "centre's_neighbours": [{"atoms": "Cd2–S5", "group": "S(Br), which leaves", "length_ang": 3.195, "bond_order": 0.06, "charge": -0.58, "hydrogen_bonds_accepted": 2}, {"atoms": "Cd2–O1", "group": "OH₂", "length_ang": 2.425, "bond_order": 0.08, "charge": -0.82, "hydrogen_bonds_accepted": 0, "angle_from_the_leaving_atom": 141}, {"atoms": "Cd2–O4", "group": "OH₂", "length_ang": 2.414, "bond_order": 0.08, "charge": -0.82, "hydrogen_bonds_accepted": 0, "angle_from_the_leaving_atom": 139}, {"atoms": "Cd2–Br7", "group": "Br", "length_ang": 2.627, "bond_order": 0.29, "charge": -0.8, "hydrogen_bonds_accepted": 0, "angle_from_the_leaving_atom": 88}, {"atoms": "Cd2–O8", "group": "OH₂", "length_ang": 2.526, "bond_order": 0.07, "charge": -0.82, "hydrogen_bonds_accepted": 0, "angle_from_the_leaving_atom": 65}, {"atoms": "Cd2–O9", "group": "OH₂", "length_ang": 2.357, "bond_order": 0.1, "charge": -0.8, "hydrogen_bonds_accepted": 0, "angle_from_the_leaving_atom": 85}, {"atoms": "Cd2–O10", "group": "OH₂", "length_ang": 2.485, "bond_order": 0.07, "charge": -0.82, "hydrogen_bonds_accepted": 0, "angle_from_the_leaving_atom": 65}]}, {"point": "the products' complex", "molecules": "CdH₄O₂Br₂ + H₂SO + 3 H₂O", "free_energy_at_25_C_kJ_per_mol": {"ωB97M-V": -159.3, "PBE0-D3(BJ)": -161.8, "r²SCAN-D4": -152.2, "LC-ωPBE-D3(BJ)": -165.4, "ωB97M-V in C-PCM": -172.1}, "energy_without_thermal_terms_by_ωB97M-V_kJ_per_mol": -253.4, "centre": "Cd2", "centre's_charge": 1.44, "centre's_neighbours": [{"atoms": "Cd2–S5", "group": "SH(O), which leaves", "length_ang": 5.572, "bond_order": 0, "charge": 0.22, "hydrogen_bonds_accepted": 0}, {"atoms": "Cd2–O1", "group": "OH₂", "length_ang": 2.31, "bond_order": 0.1, "charge": -0.84, "hydrogen_bonds_accepted": 0}, {"atoms": "Cd2–O3", "group": "OH₂", "length_ang": 2.276, "bond_order": 0.11, "charge": -0.85, "hydrogen_bonds_accepted": 0}, {"atoms": "Cd2–Br6", "group": "Br", "length_ang": 2.582, "bond_order": 0.3, "charge": -0.79, "hydrogen_bonds_accepted": 0}, {"atoms": "Cd2–Br7", "group": "Br", "length_ang": 2.601, "bond_order": 0.29, "charge": -0.75, "hydrogen_bonds_accepted": 1}]}], "barrier": {"at_25_C_kJ_per_mol": {"ωB97M-V": 37.2, "PBE0-D3(BJ)": 49.5, "r²SCAN-D4": 41.5, "LC-ωPBE-D3(BJ)": 42.4, "ωB97M-V in C-PCM": 35.6}, "range_over_the_methods_kJ_per_mol": 13.9, "that_range_as_percent_of_ωB97M-V's_barrier": 37, "by_ωB97M-V_it_runs": "from intermediate 3 to saddle 3", "its_parts_by_ωB97M-V_kJ_per_mol": {"energy_in_a_vacuum": 76.2, "the_continuum": -26.9, "zero_point_energy": -8.2, "thermal_enthalpy": 2.6, "minus_T_times_entropy": -6.5}, "the_same_rise_by_the_structures'_B3LYP-D4_kJ_per_mol": 51.0}, "rates": [{"celsius": 25, "barrier_by_ωB97M-V_kJ_per_mol": 37.2, "log10_of_the_rate_per_second_with_1_mol_per_L_of_etchant": {"ωB97M-V": 6.3, "PBE0-D3(BJ)": 4.1, "r²SCAN-D4": 5.5, "LC-ωPBE-D3(BJ)": 5.4, "ωB97M-V in C-PCM": 6.5}}, {"celsius": 80, "barrier_by_ωB97M-V_kJ_per_mol": 36.2, "log10_of_the_rate_per_second_with_1_mol_per_L_of_etchant": {"ωB97M-V": 7.5, "PBE0-D3(BJ)": 5.7, "r²SCAN-D4": 6.9, "LC-ωPBE-D3(BJ)": 6.7, "ωB97M-V in C-PCM": 7.7}}], "net_reaction": {"about": "That bond's reaction with the neutral reagent, between separate molecules in the continuum with no explicit water, each at 1 mol/L but for water, which is pure. The path's own products may differ from these, as by taking up water. Against eight measured equilibria, ωB97M-V's net reactions are 28 kJ/mol (109%) too favourable for the four in which HF replaces a borate's OH, and 6 (47%) off on average for the rest.", "smiles": "BrBr + [OH][Cd](<-[OH2])(<-[OH2])[SH] >> SBr + [OH][Cd](<-[OH2])(<-[OH2])[Br]", "free_energy_at_25_C_kJ_per_mol": {"ωB97M-V": -94.4, "PBE0-D3(BJ)": -91.1, "r²SCAN-D4": -91.1, "LC-ωPBE-D3(BJ)": -95.5, "CCSD(T)": -91.4, "ωB97M-V in C-PCM": -92.8}, "energy_without_thermal_terms_by_ωB97M-V_kJ_per_mol": -97.2}, "other_saddles_or_held_points": {"about": "These are the structures' own B3LYP-D4 energies, with no thermal terms, above the reactants' complex. None is on the paths above.", "list": [{"between": ["the products' complex", "an intermediate with the bond whole, and a new group other than water on the metal, after the oxidant has split"], "is_a_saddle": false, "energy_kJ_per_mol": -146.6, "changing_bonds_ang": ["Cd–S 4.09"]}, {"between": ["an intermediate with the bond whole, and a new group other than water on the metal, after the oxidant has split", "an intermediate with the bond whole, and a new group other than water on the metal, after the oxidant has split"], "is_a_saddle": true, "energy_kJ_per_mol": -139.5, "changing_bonds_ang": ["S–H 1.60", "O–H 1.28"]}, {"between": ["intermediate 3", "an intermediate with the bond whole, and a new group other than water on the metal, after the oxidant has split"], "is_a_saddle": true, "energy_kJ_per_mol": -134.0, "changing_bonds_ang": ["Cd–Br 2.84", "S–Br 3.08", "S–O 1.86"]}, {"between": ["intermediate 3", "an intermediate with the bond whole, and a new group other than water on the metal, after the oxidant has split"], "is_a_saddle": true, "energy_kJ_per_mol": -120.0, "changing_bonds_ang": ["Cd–Br 2.92", "S–Br 2.69", "S–O 2.03", "O–H 1.60"]}, {"between": ["an intermediate with the bond whole, and a new group other than water on the metal, after the oxidant has split", "an intermediate with the bond whole, and a new group other than water on the metal, after the oxidant has split"], "is_a_saddle": false, "energy_kJ_per_mol": -117.4, "changing_bonds_ang": ["Cd–Br 4.24"]}, {"between": ["intermediate 3", "an intermediate with the bond whole, and a new group other than water on the metal, after the oxidant has split"], "is_a_saddle": false, "energy_kJ_per_mol": -116.0, "changing_bonds_ang": ["S–Br 3.85"]}, {"between": ["an intermediate with the bond whole, and a new group other than water on the metal, after the oxidant has split", "an intermediate with the bond whole, and a new group other than water on the metal, after the oxidant has split"], "is_a_saddle": true, "energy_kJ_per_mol": -95.4, "changing_bonds_ang": ["Cd–Br 3.93"]}]}, "starts_in_the_search": 8122, "series": ["Cd(OH)(H₂O)₂ bound to a chalcogen, in which what changes is the group that leaves", "Cd(OH)(H₂O)₂–SH with each etchant"], "structures_ang": {"the separate cluster": ["O -1.230 -1.822 -0.139", "Cd -0.392 0.016 0.456", "O -0.265 1.089 -1.719", "O 1.861 -0.698 -0.098", "S -0.197 1.925 1.953", "H -2.019 -1.991 0.397", "H -0.270 0.427 -2.430", "H -1.048 1.638 -1.887", "H 1.962 -1.656 0.026", "H 2.520 -0.301 0.495", "H -0.922 1.372 2.946"], "the reactants' complex": ["O -1.575 -0.848 -0.204", "Cd 0.443 0.138 -1.000", "O 1.499 -0.153 0.853", "O 1.121 -1.934 -1.884", "S -0.210 1.754 -2.733", "Br -1.419 2.678 1.141", "Br -0.035 3.464 2.914", "O -0.519 -1.067 2.291", "O 2.793 -2.348 0.184", "O -2.787 1.673 -0.780", "H -1.385 -0.958 0.763", "H 0.295 -0.662 1.863", "H 1.977 0.644 1.124", "H 1.603 -1.839 -2.720", "H 1.791 -2.246 -1.215", "H 0.323 2.819 -2.099", "H -0.822 -0.415 2.940", "H -2.167 1.823 -1.535", "H 2.536 -3.056 0.793", "H 2.379 -1.509 0.555", "H -2.259 -0.155 -0.276", "H -3.583 2.195 -0.975"], "held point 1": ["O -2.078 0.685 -0.246", "Cd -0.014 0.821 -1.380", "O 1.381 0.603 0.246", "O -0.081 -1.569 -1.556", "S -0.362 2.025 -3.481", "Br -0.324 4.089 0.230", "Br -0.271 3.645 2.529", "O 0.317 -0.644 2.296", "O 2.499 -1.656 -0.568", "O -1.585 -1.765 0.767", "H -2.828 0.739 -0.859", "H 0.736 -0.093 1.562", "H 1.917 1.396 0.389", "H 0.836 -1.803 -1.271", "H -0.648 -1.827 -0.794", "H 0.915 2.447 -3.583", "H -0.056 -0.004 2.920", "H -0.923 -1.438 1.437", "H 2.629 -2.234 0.199", "H 2.197 -0.777 -0.190", "H -2.103 -0.229 0.136", "H -2.151 -2.410 1.217"], "intermediate 1": ["O 2.629 0.750 -0.153", "Cd 0.316 0.315 -0.511", "O 0.647 -1.207 1.304", "O -1.953 -1.924 1.256", "S -0.136 2.572 1.026", "Br -1.780 1.504 2.339", "Br -3.710 -0.098 3.700", "O 1.202 -1.440 -1.921", "O -1.707 -0.402 -0.871", "O 0.638 1.738 -2.424", "H 2.958 1.406 -0.790", "H 0.469 -1.929 -2.329", "H 0.929 -0.790 2.132", "H -2.480 -1.457 1.932", "H -1.965 -1.324 0.438", "H 0.890 2.345 1.875", "H 1.673 -2.102 -1.389", "H -0.212 2.057 -2.767", "H -2.321 0.345 -0.842", "H -0.276 -1.546 1.466", "H 3.164 -0.044 -0.315", "H 1.026 1.231 -3.156"], "saddle 1": ["O -0.290 -1.231 1.237", "Cd 0.330 0.904 0.464", "O -0.004 2.933 1.578", "O 2.373 0.601 1.217", "S 0.997 1.003 -2.090", "Br -0.240 -0.866 -2.635", "Br -2.130 -3.220 -2.977", "O 3.315 -0.295 -0.920", "O -1.990 1.038 0.172", "O -2.631 -1.614 -0.120", "H 0.387 -1.893 1.025", "H -0.861 2.966 2.033", "H 0.660 3.081 2.271", "H 2.346 -0.044 1.939", "H -2.352 0.143 -0.038", "H -2.546 -2.107 -0.971", "H 4.139 0.165 -1.145", "H 3.023 0.042 0.041", "H -2.253 1.614 -0.562", "H 2.251 0.299 -1.629", "H -3.406 -1.990 0.326", "H -1.115 -1.529 0.781"], "intermediate 2": ["O 1.895 -0.007 -0.865", "Cd -0.212 -0.056 0.316", "O -2.474 0.387 0.980", "O -0.607 1.855 -1.041", "S 0.191 -2.197 1.658", "Br -2.080 3.667 1.311", "Br 2.213 -1.711 2.547", "O 0.476 1.620 1.875", "O 1.394 -2.692 -1.388", "O -0.973 -1.228 -1.655", "H 2.662 0.157 -0.294", "H -2.559 1.361 1.108", "H -3.096 0.171 0.266", "H -1.038 2.554 -0.497", "H 0.232 2.244 -1.339", "H 0.487 1.302 2.792", "H 1.991 -0.935 -1.174", "H -0.211 2.327 1.859", "H 1.823 -3.490 -1.732", "H 1.144 -2.893 -0.461", "H -1.033 -0.613 -2.403", "H -0.222 -1.824 -1.864"], "saddle 2": ["O 1.825 -0.425 -0.634", "Cd -0.538 -0.393 -0.775", "O 1.876 1.635 1.139", "O -0.050 1.923 -0.771", "S -1.467 -1.370 1.330", "Br -3.165 1.148 0.172", "Br 0.030 -3.043 1.856", "O 0.164 0.826 3.070", "O -0.044 -2.251 -2.196", "O -1.779 0.199 -2.688", "H 2.043 0.253 0.050", "H 2.576 2.226 1.455", "H 1.337 1.374 1.931", "H -0.880 2.272 -0.395", "H 0.637 2.037 -0.069", "H -0.371 0.157 2.578", "H 2.171 -1.266 -0.297", "H 0.547 0.337 3.815", "H 0.590 -2.856 -1.777", "H -0.832 -2.794 -2.362", "H -2.105 -0.573 -3.179", "H -2.567 0.583 -2.254"], "intermediate 3": ["O 2.424 -0.902 -0.979", "Cd 1.094 -1.112 1.048", "O -2.499 -0.021 0.469", "O -0.525 -1.659 -0.563", "S 1.267 1.306 1.828", "Br 3.133 2.084 0.819", "Br 2.222 -3.252 2.002", "O 0.382 0.244 -2.372", "O -0.963 -1.142 2.437", "O -0.825 1.922 -0.551", "H 3.195 -0.330 -0.842", "H -3.452 0.064 0.315", "H -2.075 0.784 0.088", "H -0.279 -1.149 -1.367", "H -1.363 -1.235 -0.266", "H 1.836 -0.410 -1.601", "H 0.252 0.447 -3.310", "H -0.052 0.968 -1.859", "H -1.643 -0.670 1.903", "H -0.929 -0.687 3.292", "H -1.029 2.862 -0.678", "H -0.170 1.887 0.187"], "saddle 3": ["O -1.302 -1.262 1.178", "Cd 0.236 0.417 0.342", "O 0.213 -3.556 0.798", "O 0.889 -1.521 -0.940", "S 0.648 3.585 0.283", "Br -0.704 4.205 -1.439", "Br 1.935 0.341 2.344", "O 1.959 1.224 -1.319", "O -1.231 0.773 -1.468", "O -1.561 1.716 1.464", "H -0.880 -2.147 1.093", "H 0.817 -3.793 1.520", "H -0.151 -4.397 0.479", "H 0.780 -2.331 -0.390", "H 1.833 -1.468 -1.150", "H -2.097 -1.303 0.625", "H 1.583 1.179 -2.212", "H 1.784 2.147 -1.016", "H -0.868 0.362 -2.270", "H -1.285 1.724 -1.678", "H -1.551 1.556 2.421", "H -1.048 2.549 1.335"], "the products' complex": ["O 2.163 -0.191 -1.669", "Cd 2.375 0.736 0.436", "O 0.317 1.705 0.521", "O -0.591 -1.973 0.940", "S -2.799 1.239 -1.569", "Br 4.126 2.627 0.275", "Br 2.564 -1.263 2.090", "O -1.439 0.389 2.164", "O -1.134 1.148 -1.749", "O -0.277 -1.328 -1.629", "H 1.312 -0.701 -1.722", "H -0.281 1.264 1.174", "H -0.150 1.605 -0.342", "H 2.870 -0.834 -1.837", "H -0.998 -1.186 1.367", "H -2.871 1.117 -0.220", "H -1.272 0.397 3.120", "H 0.325 -1.965 1.281", "H -2.353 0.701 2.063", "H -0.865 0.181 -1.785", "H -0.434 -1.636 -0.690", "H -0.587 -2.032 -2.219"]}, "run_times": ["search by a learned potential (OrbMol-v2) plus a model of solvation, 6 runs (11 to 22 atoms): 93 to 2,291 s each on 16 vCPUs (AMD EPYC, Intel Xeon).", "convergence of saddles, with the descents to their ends, by B3LYP-D4 in C-PCM water, in PySCF, 35 runs (22 atoms): 88 to 1,854 s each on 8 vCPUs (AMD EPYC, Intel Xeon).", "relaxation of the lowest candidates by B3LYP-D4 in C-PCM water, in PySCF, 10 runs (22 atoms): 160 to 706 s each on 8 vCPUs (AMD EPYC, Intel Xeon).", "vibrations by B3LYP-D4 in C-PCM water, in PySCF, 13 runs (22 atoms): 791 to 1,328 s each on 16 vCPUs (AMD EPYC, Intel Xeon).", "def2-TZVPD single points in PySCF, in four functionals in SMD water, and in ωB97M-V also in C-PCM and a vacuum, 22 runs (2 to 22 atoms): 29 to 1,252 s each on 4 vCPUs (AMD EPYC, Intel Xeon).", "relaxation of the lowest candidates by B3LYP-D4 in C-PCM water, in PySCF, 5 runs (2 to 11 atoms): 15 to 269 s each on 4 vCPUs (AMD EPYC, Intel Xeon).", "vibrations by B3LYP-D4 in C-PCM water, in PySCF, 5 runs (2 to 11 atoms): 10 to 253 s each on 4 vCPUs (AMD EPYC, Intel Xeon).", "search by a learned potential (OrbMol-v2) plus a model of solvation, 3 runs (2 to 10 atoms): 14 to 234 s each on 4 vCPUs (AMD EPYC)."]}